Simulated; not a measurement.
{"formula": "Ba8InAl2", "space_group": "Immm", "property": "magnetic moments under pressure", "method": {"name": "r²SCAN, from cells of slightly less and more volume with the shape and atoms relaxed, at 0 K", "program": "dft", "known_error": "In our tests of r²SCAN on three strongly magnetic metals, the net moment's fall with pressure was within 12% of the measured one in two of them, but three times too small in YFe₂, and in 29 crystals whose d ln m/d ln V was 1 or more, another meta-GGA found no magnetic order in half, and typically differed by a factor of two in the rest."}, "caution": "Some of these results are doubtful; see the notes after them.", "values": {"log_moment_slope_with_log_volume": 4.59, "hydrostatic_bulk_modulus_GPa": 14.5}, "structure": {"cell": {"a": 5.851, "b": 9.321, "c": 17.503}, "sites": [["Ba", "4g", 0, 0.3123, 0], ["Ba", "4i", 0, 0, 0.1471], ["Ba", "8l", 0, 0.2188, 0.3429], ["In", "2b", 0, 0.5, 0.5], ["Al", "4j", 0.5, 0, 0.3127]], "relaxed_in": "r²SCAN", "starting_structure": "a calculated one from the Alexandria database"}, "ground_state": {"method": "r²SCAN", "program": "dft", "energy_above_hull_meV_per_atom": 66, "magnetic_order": "ferromagnetic", "kind_of_order_is_decided_in_this_method": false}, "notes_on_the_results": {"notes": ["With 2% less and more volume (steps of 0.02 in ln V), and the shape and atoms relaxed, in the same magnetic order, the pressure changes by +0.30 and −0.28 GPa, which is a bulk modulus of 14.5 GPa. Each 1% of volume changes a by 0.24%, b by 0.51% and c by 0.26%.", "The integral of the spin density's size, which is 0.16 μB per atom, changes by −9.17% when squeezed and by +9.19% when stretched, so d ln m/d ln V is 4.59. The net moment changes by −0.047 and +0.042 μB per formula unit.", "Its elastic constants didn't settle whether the structure is mechanically stable, and these results are for it with its symmetry kept.", "The remaining notes are on the crystal's structure and ground state.", "The magnetic order is undecided, since a rougher run with opposed spins, which are slight within the atomic spheres, ended near or below parallel spins and wasn't followed up. DFT often gives a metal weak moments that the real one lacks, so this one's may not be real."]}, "run_times": {"this_property": ["r²SCAN relaxation in a fixed cell, 8 runs (11 atoms, 192 k-points, spin-polarised): from 67 s (2 steps) to 3.7 min (3 steps) on 16 vCPUs (Intel Xeon), summing to 15 min."]}}